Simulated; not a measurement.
{"formula": "Gd3Mg3InGa2", "space_group": "P-62m", "property": "Bader charges", "method": {"name": "r²SCAN, with Bader's analysis of the density", "program": "our DFT code", "known_error": "In our tests on over 100 crystals, our DFT code's and VASP's mean charges of an element differed by 0.01 e in the median, and by about 0.3 e at most, in perchlorates, where our DFT code's match a calculation with all the electrons."}, "notes": ["A Bader charge is not an oxidation state: in a salt it's usually smaller, and in an alloy it also counts how the atoms share the space.", "Our own script averages the atoms' charges, and gives any maximum of the density on a bond between two like atoms of a non-metal or metalloid to those atoms.", "Electrons between the atoms, as in an electride, count as an atom's unless the density has a maximum there.", "The remaining notes are on the crystal's structure and ground state.", "r²SCAN can choose the wrong magnetic order in a metal."], "structure": {"cell": {"a": 7.37, "c": 4.569}, "sites": [["Gd", "3f", 0.4369, 0, 0], ["Mg", "3g", 0.7512, 0, 0.5], ["In", "1a", 0, 0, 0], ["Ga", "2d", "1/3", "2/3", 0.5]], "relaxed_in": "r²SCAN", "starting_structure": "a calculated one from the Open Quantum Materials Database"}, "values": {"mean_charges_e": {"Gd": 1.31, "Mg": 1.36, "In": -3.0, "Ga": -2.51}, "mean_basin_volumes_Å3": {"Gd": 21.4, "Mg": 8.3, "In": 48.9, "Ga": 38.4}}, "ground_state": {"method": "r²SCAN", "program": "our DFT code", "energy_above_hull_meV_per_atom": 0, "magnetic_order": "antiferromagnetic"}, "run_times": {"this_property": ["Our DFT code, r²SCAN single point with Bader charges (18 atoms, 264 k-points, spin-polarised): 8.0 min on 16 vCPUs (Intel Xeon)."]}}